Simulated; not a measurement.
{"material": "In(101) on NaTaO₃(001) (orthorhombic perovskite structure)", "family": "metal films on oxides and halides", "design": {"metal": "In(101)", "substrate": "NaTaO3(001)"}, "interface": "In(101) on NaTaO₃(001) (orthorhombic perovskite structure)", "metal_structure": "body-centred tetragonal", "model": "A clean film on a clean face, at 0 K. It is strained to a common cell with at least six of its atoms to a layer, and never to a smaller one or a multiple of that, even where the two lattices match, so it usually meets the face at many different sites. The work of adhesion is the work to part them, or twice the metal's surface energy if that is less. The contact angle follows from it by the Young–Dupré equation.", "method": "r²SCAN+rVV10 with PAW at 450 eV, in the DFT code. The learned potential PET-MAD searched for the face's reconstruction and the film's placing, and DFT relaxed the lowest that it found, with the ceramic's lower half held and the film's outer layers rigid. There is no dipole correction. Each material's crystal and surface energy, and an insulator's band edges, were calculated once beforehand, and aren't among this design's timed runs.", "check_against_measurements": {"summary": "The work of adhesion was compared with published wetting, mostly read at second hand (Harding 1970, Ogino 1973, Li 1992, Gladkikh 2015, and others). Nearly all is of liquid drops, whose works were divided by 0.78, the median ratio of the liquids' measured tensions to the calculated surface energies. On 46 pairs, changes were 0.73 J/m² off, against 0.84 for predicting none, but changes of substrate alone were no better than predicting none, and Fe, Co and Ni on silica came out about 1 J/m² too low. So the least change is supported only for a change of metal. A single contact angle, fitted to all pairs, does better, at 0.60. Pairs that reacted in the laboratory were left out, though some are allowed here, such as Ti on MgO. The angle was not scored, and the height and the barrier are unchecked. Three pairs that were found later, on Y₂O₃ and BaTiO₃, were missed by 0.4 to 0.6 J/m², and leave those figures nearly as they are. Only 16 of the listed crystals were compared, so the rest are unchecked, as are films of Sb, Bi and compounds.", "properties": {"work of adhesion": {"bar": "missed, with an error in a change of 0.73 J/m² where at most 0.45 was allowed, and 73% of signs right where 80% were needed", "least_change_taken_as_resolved": "0.8 J/m²"}}, "failed": {"a work of adhesion's change between two substrates": "an error in a change of 0.68 J/m², against a bar of 0.45 and 0.60 for predicting no change"}}, "known_limit": "The work to part is the strained film's, while the metal's surface energy is the unstrained one. The contact angle, the cap on the work of adhesion and any interface energy therefore mix the two, and may be biased where the strain changes the film's area by over 5%, as it does in this cell. The size of that bias wasn't calculated.", "warnings": ["A barrier below about 1 eV may be no barrier at all, since r²SCAN's Fermi level stops near its own conduction edge, which lies up to 0.8 eV below HSE06's.", "There is no Hubbard U, and no spin unless the metal is a magnet, so electrons that pass to the oxide's cations are poorly described."], "work_of_adhesion_J_per_m2": 0.59, "work_to_part_J_per_m2": 0.59, "work_to_part_before_sides_relax_J_per_m2": 0.77, "work_to_part_by_PET_MAD_J_per_m2": 0.47, "given_back_as_sides_relax_J_per_m2": {"film": 0.04, "ceramic": 0.14}, "contact_angle_degrees": 82, "metal_surface_energy_J_per_m2": 0.52, "ceramic_surface_energy_mean_of_both_faces_J_per_m2": 1.4, "first_layer_above_highest_ceramic_atom_angstrom": 2.31, "first_layer_to_nearest_ceramic_atom": {"In–O": {"least_angstrom": 2.33, "mean_angstrom": 3.05, "film_atoms": 10, "film_atoms_near_the_least": 4, "near_means_within_angstrom": 0.35}, "In–Na": {"least_angstrom": 3.43, "mean_angstrom": 3.55, "film_atoms": 10, "film_atoms_near_the_least": 10, "near_means_within_angstrom": 0.35}, "In–Ta": {"least_angstrom": 3.4, "mean_angstrom": 3.84, "film_atoms": 10, "film_atoms_near_the_least": 4, "near_means_within_angstrom": 0.35}}, "in_the_top_angstrom_of_a_cell_of_the_bare_face": "4 O and 2 Na", "area_angstrom2": 85.2, "film_principal_strains": [-0.0407, -0.0647], "angle_as_laid_between_film_shortest_in_plane_bond_and_face_shortest_repeat_degrees": 90.0, "k_mesh": [5, 2, 1], "electron_barrier_with_HSE06_edges_eV": 0.14, "ceramic_HSE06_gap_on_its_mesh_eV": 4.28, "barrier_range_over_the_middle_atoms_eV": 0.42, "barrier_definition": "The bulk's HSE06 conduction edge, lined up on the electrostatic potential at the slab's middle atoms, less the slab's r²SCAN+rVV10 Fermi level. The range is the span of those atoms' line-ups. That span is between single sites of a thin, relaxed slab, and isn't the mean's error. In 173 test designs the innermost atoms alone moved the mean by at most about 0.25 eV.", "bulk_HSE06_and_r2SCAN_edges_seconds_on_16_CPUs": 293, "crystals": ["NaTaO₃ is indexed in Pnma, with a = 5.504 Å, b = 7.742 Å, c = 5.435 Å, as DFT relaxed it. It started from the Crystallography Open Database's entry 2310716, which PET-MAD relaxed first."], "structure_relaxed_by_PET_MAD": {"cell_angstrom": [[5.504, 0.0, 0.0], [0.0, 15.485, 0.0], [0.0, 0.0, 32.605]], "elements": ["O", "O", "O", "O", "O", "O", "Na", "Na", "Ta", "Ta", "Ta", "Ta", "Na", "Na", "O", "O", "O", "O", "O", "O", "O", "O", "O", "O", "O", "O", "Na", "Na", "Ta", "Ta", "Ta", "Ta", "Na", "Na", "O", "O", "O", "O", "O", "O", "O", "O", "O", "O", "O", "O", "Na", "Na", "Ta", "Ta", "Ta", "Ta", "Na", "Na", "O", "O", "O", "O", "O", "O", "O", "O", "O", "O", "O", "O", "Na", "Na", "Ta", "Ta", "Ta", "Ta", "Na", "Na", "O", "O", "O", "O", "O", "O", "In", "In", "In", "In", "In", "In", "In", "In", "In", "In", "In", "In", "In", "In", "In", "In", "In", "In", "In", "In", "In", "In", "In", "In", "In", "In", "In", "In", "In", "In", "In", "In", "In", "In", "In", "In", "In", "In", "In", "In"], "positions_angstrom": [[1.671, 3.806, 5.5], [1.671, 11.549, 5.5], [1.671, 0.068, 5.5], [1.671, 7.81, 5.5], [5.296, 5.808, 6.092], [5.296, 13.551, 6.092], [2.882, 1.936, 6.284], [2.882, 9.679, 6.284], [0.219, 15.45, 6.546], [0.219, 7.708, 6.546], [0.219, 3.908, 6.546], [0.219, 11.651, 6.546], [2.884, 5.808, 6.002], [2.884, 13.55, 6.002], [5.274, 1.937, 6.453], [5.274, 9.679, 6.453], [3.812, 4.049, 7.518], [3.812, 11.791, 7.518], [3.812, 7.566, 7.518], [3.812, 15.309, 7.518], [1.047, 4.083, 8.182], [1.047, 11.825, 8.182], [1.047, 7.533, 8.182], [1.047, 15.275, 8.182], [2.613, 1.936, 8.829], [2.613, 9.679, 8.829], [5.495, 5.808, 9.321], [5.495, 13.55, 9.321], [2.897, 0.017, 9.145], [2.897, 7.759, 9.145], [2.897, 3.856, 9.145], [2.897, 11.598, 9.145], [0.255, 1.936, 9.333], [0.255, 9.679, 9.333], [2.808, 5.807, 9.508], [2.808, 13.55, 9.508], [4.342, 3.581, 10.346], [4.342, 11.324, 10.346], [4.342, 0.29, 10.346], [4.342, 8.032, 10.346], [1.596, 3.654, 10.872], [1.594, 11.407, 10.881], [1.594, 0.211, 10.88], [1.596, 7.963, 10.873], [-0.03, 5.809, 11.675], [-0.054, 13.551, 11.688], [2.967, 1.934, 11.802], [2.968, 9.68, 11.8], [0.093, 0.016, 11.992], [0.088, 7.762, 11.974], [0.088, 3.857, 11.974], [0.092, 11.604, 11.991], [2.726, 5.807, 11.776], [2.752, 13.551, 11.788], [5.353, 1.936, 12.305], [5.354, 9.682, 12.305], [3.712, 4.052, 12.964], [3.716, 11.765, 12.975], [3.71, 7.568, 12.964], [3.716, 15.337, 12.976], [0.908, 4.05, 13.702], [0.931, 11.807, 13.718], [0.906, 7.57, 13.704], [0.932, 15.298, 13.718], [2.401, 1.959, 14.554], [2.398, 9.663, 14.556], [-0.014, 5.809, 15.05], [-0.023, 13.553, 15.232], [2.8, 15.476, 14.552], [2.781, 7.715, 14.534], [2.783, 3.906, 14.534], [2.8, 11.629, 14.551], [0.018, 1.977, 14.817], [0.015, 9.642, 14.816], [2.457, 5.811, 14.937], [2.602, 13.553, 14.949], [4.168, 3.817, 15.766], [4.185, 11.376, 15.759], [4.187, 0.249, 15.758], [4.162, 7.81, 15.768], [6.956, 18.188, 18.486], [9.684, 16.473, 17.923], [6.976, 21.325, 18.486], [9.716, 19.658, 18.037], [6.952, 24.462, 18.497], [9.713, 22.968, 18.041], [6.935, 27.532, 18.374], [9.685, 26.155, 17.933], [6.934, 15.115, 18.359], [9.689, 29.06, 18.914], [6.916, 16.658, 21.243], [9.671, 15.219, 21.474], [6.91, 19.766, 21.3], [9.662, 18.258, 21.364], [6.908, 22.865, 21.307], [9.665, 21.319, 21.393], [6.91, 25.973, 21.254], [9.66, 24.38, 21.36], [6.921, 29.06, 21.283], [9.666, 27.422, 21.476], [6.922, 16.686, 24.406], [9.674, 15.137, 24.406], [6.922, 19.783, 24.406], [9.674, 18.234, 24.406], [6.922, 22.88, 24.406], [9.674, 21.331, 24.406], [6.922, 25.977, 24.406], [9.674, 24.428, 24.406], [6.922, 29.074, 24.406], [9.674, 27.525, 24.406], [5.827, 18.234, 27.105], [8.579, 16.686, 27.105], [5.827, 21.331, 27.105], [8.579, 19.783, 27.105], [5.827, 24.428, 27.105], [8.579, 22.88, 27.105], [5.827, 27.525, 27.105], [8.579, 25.977, 27.105], [5.827, 15.137, 27.105], [8.579, 29.074, 27.105]]}, "structure_relaxed_by_DFT": {"cell_angstrom": [[5.504, 0.0, 0.0], [0.0, 15.485, 0.0], [0.0, 0.0, 32.605]], "elements": ["O", "O", "O", "O", "O", "O", "Na", "Na", "Ta", "Ta", "Ta", "Ta", "Na", "Na", "O", "O", "O", "O", "O", "O", "O", "O", "O", "O", "O", "O", "Na", "Na", "Ta", "Ta", "Ta", "Ta", "Na", "Na", "O", "O", "O", "O", "O", "O", "O", "O", "O", "O", "O", "O", "Na", "Na", "Ta", "Ta", "Ta", "Ta", "Na", "Na", "O", "O", "O", "O", "O", "O", "O", "O", "O", "O", "O", "O", "Na", "Na", "Ta", "Ta", "Ta", "Ta", "Na", "Na", "O", "O", "O", "O", "O", "O", "In", "In", "In", "In", "In", "In", "In", "In", "In", "In", "In", "In", "In", "In", "In", "In", "In", "In", "In", "In", "In", "In", "In", "In", "In", "In", "In", "In", "In", "In", "In", "In", "In", "In", "In", "In", "In", "In", "In", "In"], "positions_angstrom": [[1.671, 3.806, 5.5], [1.671, 11.549, 5.5], [1.671, 0.068, 5.5], [1.671, 7.81, 5.5], [5.296, 5.808, 6.092], [5.296, 13.551, 6.092], [2.882, 1.936, 6.284], [2.882, 9.679, 6.284], [0.219, 15.45, 6.546], [0.219, 7.708, 6.546], [0.219, 3.908, 6.546], [0.219, 11.651, 6.546], [2.884, 5.808, 6.002], [2.884, 13.55, 6.002], [5.274, 1.937, 6.453], [5.274, 9.679, 6.453], [3.812, 4.049, 7.518], [3.812, 11.791, 7.518], [3.812, 7.566, 7.518], [3.812, 15.309, 7.518], [1.047, 4.083, 8.182], [1.047, 11.825, 8.182], [1.047, 7.533, 8.182], [1.047, 15.275, 8.182], [2.613, 1.936, 8.829], [2.613, 9.679, 8.829], [5.495, 5.808, 9.321], [5.495, 13.55, 9.321], [2.897, 0.017, 9.145], [2.897, 7.759, 9.145], [2.897, 3.856, 9.145], [2.897, 11.598, 9.145], [0.255, 1.936, 9.333], [0.255, 9.679, 9.333], [2.808, 5.807, 9.508], [2.808, 13.55, 9.508], [4.342, 3.581, 10.346], [4.342, 11.324, 10.346], [4.342, 0.29, 10.346], [4.342, 8.032, 10.346], [1.61, 3.643, 10.825], [1.596, 11.382, 10.824], [1.596, 0.232, 10.824], [1.61, 7.972, 10.825], [0.01, 5.807, 11.607], [-0.014, 13.549, 11.651], [2.982, 1.923, 11.849], [2.982, 9.691, 11.85], [0.121, 0.007, 12.005], [0.123, 7.748, 11.977], [0.122, 3.866, 11.977], [0.121, 11.606, 12.005], [2.733, 5.806, 11.794], [2.78, 13.549, 11.855], [5.397, 1.948, 12.292], [5.397, 9.666, 12.293], [3.784, 4.102, 12.96], [3.794, 11.754, 12.961], [3.784, 7.51, 12.96], [3.793, 15.345, 12.96], [1.021, 4.09, 13.625], [1.048, 11.816, 13.641], [1.02, 7.522, 13.626], [1.048, 15.282, 13.64], [2.512, 1.983, 14.496], [2.511, 9.629, 14.495], [0.117, 5.806, 15.02], [0.066, 13.549, 15.067], [2.922, 15.493, 14.605], [2.895, 7.697, 14.565], [2.895, 3.915, 14.565], [2.921, 11.605, 14.606], [0.156, 1.994, 14.765], [0.155, 9.62, 14.769], [2.515, 5.806, 15.016], [2.826, 13.549, 14.867], [4.358, 3.836, 15.674], [4.364, 11.309, 15.687], [4.367, 0.301, 15.683], [4.355, 7.777, 15.677], [7.166, 18.163, 17.94], [9.89, 16.533, 17.934], [7.196, 21.298, 18.292], [9.935, 19.682, 17.976], [7.158, 24.426, 17.953], [9.931, 22.907, 17.981], [7.118, 27.506, 17.723], [9.886, 26.056, 17.943], [7.12, 15.079, 17.725], [9.86, 29.041, 18.498], [7.011, 16.654, 20.698], [9.76, 15.207, 21.154], [6.996, 19.739, 20.994], [9.753, 18.256, 21.053], [6.996, 22.946, 20.984], [9.745, 21.354, 21.094], [7.01, 26.028, 20.688], [9.752, 24.447, 21.065], [7.021, 29.083, 20.686], [9.759, 27.491, 21.164], [6.99, 16.674, 24.06], [9.741, 15.126, 24.06], [6.99, 19.771, 24.06], [9.741, 18.223, 24.06], [6.99, 22.868, 24.06], [9.741, 21.32, 24.06], [6.99, 25.965, 24.06], [9.741, 24.417, 24.06], [6.99, 29.062, 24.06], [9.741, 27.514, 24.06], [5.894, 18.223, 26.759], [8.646, 16.674, 26.759], [5.894, 21.32, 26.759], [8.646, 19.771, 26.759], [5.894, 24.417, 26.759], [8.646, 22.868, 26.759], [5.894, 27.514, 26.759], [8.646, 25.965, 26.759], [5.894, 15.126, 26.759], [8.646, 29.062, 26.759]]}, "run_times": ["search of a film's placings with PET-MAD (120 atoms): 168 s on 16 vCPUs (AMD EPYC).", "r²SCAN+rVV10 relaxation of a slab, 5 runs (40 to 120 atoms): 36 to 558 s each on 16 vCPUs (AMD EPYC, Intel Xeon).", "r²SCAN+rVV10 levels of a slab (120 atoms): 182 s on 16 vCPUs (Intel Xeon)."]}